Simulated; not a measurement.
{"conductor": "NiSi (MnP type)", "space_group": "Pnma", "boundary": "(011) twin boundary", "disorientation_deg": 62, "guest": "Sn in place of Ni", "series": ["The resistance that guests add to the (011) twin boundary of NiSi (MnP type)", "The resistance that Sn adds to conductors' grain boundaries"], "method": "Landauer transmission at zero bias between two semi-infinite perfect crystals, from plane-wave PAW DFT in our DFT code, in r²SCAN, PBEsol and LAK (the meta-GGA of Lebeda, Aschebrock and Kümmel), all on one structure. The junction's potential comes from a slab of 140 atoms, with about 15 Å or more of each crystal, k-points that span 38 Å or more, a Gaussian smearing of 0.1 eV and no search for lower electronic states. Each crystal's potential comes from a bulk run of its own. The plane waves fade out smoothly around 480 eV in r²SCAN, 360 eV in PBEsol and 570 eV in LAK. The conductance per area, G, is averaged over the electrons' energies at 300 K, with the atoms at rest, and is summed over 1,119 inequivalent k-points in r²SCAN, which the program refined. With G₁ and G₂ the perfect crystals' ballistic conductances, the specific resistance is 1/G − (1/G₁ + 1/G₂)/2, a formula that takes the arriving electrons' directions to be randomised. 1 fΩ m² is 10⁻¹⁵ Ω m². Those sizes and methods are of the cell with 3.01 guests per nm². The clean boundary has the same cutoffs, in its own repeat.", "structure_found_by": "The clean boundary is flat, ordered and at 0 K. 854 trials on interatomic potentials, ranked by the learned potential PET-MAD, proposed its forms, at the crystal's own composition. r²SCAN relaxed the best in a periodic bicrystal, whose boundaries are about 14 Å apart, and this is the lowest that ended soundly, or the simplest that ties with it. It was then set between two perfect crystals at r²SCAN's lattice, which were held at the offset of that bicrystal's grains, and r²SCAN relaxed the 20 Å between them again, in a slab with about 7 Å or more of each. At 1.51 guests per nm², a learned potential proposed the guest's sites, r²SCAN relaxed 5 of them, and the lowest sound one was taken. Each denser cell starts from that site in a smaller repeat, with no new search, so it needn't be the lowest form at its coverage, and whether it would form wasn't calculated. Every cell was relaxed as a bicrystal with guests at one of its two boundaries, whose grains could part and slide, and then between perfect crystals as the clean one was. The guests are an ordered array, and not a random one. The dilute guest had no moment over 0.1 μB, so no cell has spin.", "tests": "On 15 ordered grain boundaries in 11 conductors, 25 Å of each crystal in the slab changed the resistance by at most 0.5%. Relaxing a region about 10 Å thicker around each of those boundaries changed its resistance by at most 2%. As a second code, SIESTA with TBtrans repeated 200 of our smaller ordered boundaries in PBEsol, on the same structures and by the same formula. Of those, 95 had a guest, and 183 were drawn at random. It gave no result on 2 more. Our DFT code's whole resistance differed from SIESTA's by a median 1.3%, and by at most 20%. In seven null tests, in which the guest was the host's own atom in a shaken supercell, the resistance came within 1.5% of the clean boundary's, and our margin for a real change is twice that. Without the refined run, what the guests add in the main method moved by a median 0.2% of the clean boundary's resistance, and by at most 3%, in 51 cells of 19 cases. A null test at copper's coherent twin was then 3.6% off, so without that run the margin is 7% at a boundary that reflects under a tenth.", "lab_check": "We found no usable measurement of what a known amount of an impurity adds to a boundary's resistance. On elemental metals' clean boundaries this method missed its lab check, as in earlier studies, since real polycrystals resisted up to several times as much.", "the_dilute_site": {"about": "In r²SCAN, PBEsol and RPBE, on r²SCAN's structures, scaled to each method's lattice, at a fixed length and at 0 K. A negative energy favours the boundary over the guest's lowest such site in the bulk. In 20 tests, twice the area moved such an energy by about 0.04 eV on average (3 to 6% of the mean size), and by 0.2 eV at most. The lab check above isn't of these energies.", "sort": "in place of Ni", "distance_from_the_boundary's_plane_A": 0.0, "segregation_energy_eV": {"r²SCAN": -0.93, "PBEsol": -0.91, "RPBE": -0.82}}, "by_coverage": [{"guests_per_nm2": 1.51, "guests'_spacing_along_their_rows_and_between_those_A": [8.3, 8.0], "doubts": ["Some of these results are doubtful; see the notes after them."], "results": {"r²SCAN": {"specific_resistance_fOhm_m2": 1.86, "conductance_per_fOhm_m2": 0.2749, "perfect_crystal's_ballistic_conductance_per_fOhm_m2": 0.563, "percent_of_channels_reflected": 51.2, "program's_estimate_of_the_k_sum's_error_in_the_conductance_percent": 0.8}, "PBEsol": {"specific_resistance_fOhm_m2": 1.81, "conductance_per_fOhm_m2": 0.2802, "perfect_crystal's_ballistic_conductance_per_fOhm_m2": 0.57, "percent_of_channels_reflected": 50.8, "program's_estimate_of_the_k_sum's_error_in_the_conductance_percent": 0.7}, "LAK": {"specific_resistance_fOhm_m2": 1.89, "conductance_per_fOhm_m2": 0.2719, "perfect_crystal's_ballistic_conductance_per_fOhm_m2": 0.559, "percent_of_channels_reflected": 51.4, "program's_estimate_of_the_k_sum's_error_in_the_conductance_percent": 0.8}}, "clean_boundary's_specific_resistance_fOhm_m2": {"r²SCAN": 1.84, "PBEsol": 1.78, "LAK": 1.89}, "added_resistance_fOhm_m2": {"r²SCAN": 0.02, "PBEsol": 0.03, "LAK": 0.0}, "added_as_percent_of_the_clean": {"r²SCAN": 1, "PBEsol": 2, "LAK": 0}, "agreement": "The change is within our margin of 3% in every method.", "in_r²SCAN": {"guest's_neighbours_within_1.25_times_its_shortest_bonds_A": {"Ni": [2.58, 2.61, 2.69, 2.84], "Si": [2.6, 2.64, 2.66, 2.66, 2.7, 2.91]}, "widening_over_the_clean_boundary_A": 0.29, "grains'_slide_from_the_start_A": 0.1, "largest_change_in_a_distance_under_3.5_A_from_the_start_A": 0.41, "guest's_Bader_charge_e": 0.42}, "notes_on_the_results": {"doubts": ["In r²SCAN and PBEsol and LAK this cell or the clean one lacks the second, refined self-consistent run, so their difference is less sure."]}}, {"guests_per_nm2": 3.01, "guests'_spacing_along_their_rows_and_between_those_A": [5.1, 6.5], "doubts": ["Some of these results are doubtful; see the notes after them."], "results": {"r²SCAN": {"specific_resistance_fOhm_m2": 2.25, "conductance_per_fOhm_m2": 0.2487, "perfect_crystal's_ballistic_conductance_per_fOhm_m2": 0.564, "percent_of_channels_reflected": 55.9, "program's_estimate_of_the_k_sum's_error_in_the_conductance_percent": 0.7}, "PBEsol": {"specific_resistance_fOhm_m2": 2.17, "conductance_per_fOhm_m2": 0.2548, "perfect_crystal's_ballistic_conductance_per_fOhm_m2": 0.57, "percent_of_channels_reflected": 55.3, "program's_estimate_of_the_k_sum's_error_in_the_conductance_percent": 0.7}, "LAK": {"specific_resistance_fOhm_m2": 2.3, "conductance_per_fOhm_m2": 0.2447, "perfect_crystal's_ballistic_conductance_per_fOhm_m2": 0.559, "percent_of_channels_reflected": 56.3, "program's_estimate_of_the_k_sum's_error_in_the_conductance_percent": 0.7}}, "clean_boundary's_specific_resistance_fOhm_m2": {"r²SCAN": 1.84, "PBEsol": 1.78, "LAK": 1.89}, "added_resistance_fOhm_m2": {"r²SCAN": 0.41, "PBEsol": 0.39, "LAK": 0.41}, "added_as_percent_of_the_clean": {"r²SCAN": 22, "PBEsol": 22, "LAK": 22}, "agreement": "All 3 methods with a value have it raise the resistance, by 22%.", "in_r²SCAN": {"guest's_neighbours_within_1.25_times_its_shortest_bonds_A": {"Ni": [2.62, 2.64, 2.72, 2.85, 3.23], "Si": [2.63, 2.67, 2.69, 2.69, 2.71, 3.02]}, "widening_over_the_clean_boundary_A": 0.57, "grains'_slide_from_the_start_A": 0.12, "largest_change_in_a_distance_under_3.5_A_from_the_start_A": 0.78, "guest's_Bader_charge_e": 0.41}, "notes_on_the_results": {"doubts": ["From its start at the searched site the grains slid by 0.1 Å, and neighbours' distances changed by up to 0.8 Å. So the boundary has changed its form, and the added resistance includes that.", "In r²SCAN and PBEsol and LAK this cell or the clean one lacks the second, refined self-consistent run, so their difference is less sure."]}}], "the_boundary": {"about": "In r²SCAN, for the clean boundary in the periodic bicrystal. A bond joins unlike atoms within 2.94 Å. An atom is disturbed if its neighbours lie, as a root mean square, over a tenth of the shortest bond from their places in either grain.", "lattice_constants_A": [5.111, 3.345, 5.569], "energy_J_m2": 0.279, "excess_volume_A3_per_A2": 0.04, "repeat's_area_A2": 33.2, "the_boundary's_plane_is": "a glide plane", "disturbed_atoms_per_nm2": 12.0, "net_bonds_missing_per_nm2": 0.0, "shortest_distances_A": {"bicrystal": {"Ni–Ni": 2.6, "Ni–Si": 2.22, "Si–Si": 2.59}, "bulk": {"Ni–Ni": 2.64, "Ni–Si": 2.26, "Si–Si": 2.65}}}, "structure_at_3.01_guests_per_nm2": {"guest's_place_among_the_atoms_between_counted_from_0": 29, "repeat_in_the_plane_A": [[5.111, 0.0, 0.0], [0.0, 6.4961, 0.0]], "lower_crystal": {"fills_the_heights_below_A": 4.335, "vectors_A": [[5.111, 0.0, 0.0], [0.0, 6.4961, 0.0], [0.0, 1.7221, 2.8673]], "atoms_A": [["Ni", -1.23, -0.561, 5.594], ["Ni", 1.247, 2.687, 5.594], ["Ni", 3.802, 2.104, 5.944], ["Ni", 1.325, -1.144, 5.944], ["Si", -0.356, 2.33, 3.858], ["Si", 0.372, 0.804, 6.725], ["Si", 2.928, -0.787, 7.681], ["Si", 2.2, 0.739, 4.813]]}, "atoms_between_A": [["Si", 2.929, 3.969, 4.816], ["Si", 2.2, 0.72, 4.816], ["Ni", 3.881, 5.917, 5.598], ["Ni", 1.248, 2.666, 5.595], ["Ni", 3.805, 2.084, 5.943], ["Ni", 1.324, 5.333, 5.937], ["Si", 0.374, 0.783, 6.736], ["Si", 4.752, 4.034, 6.729], ["Si", 2.211, 2.444, 7.679], ["Si", 2.925, 5.699, 7.682], ["Ni", 1.246, 4.395, 8.442], ["Ni", 3.881, 1.138, 8.477], ["Ni", 3.797, 3.822, 8.828], ["Ni", 1.33, 0.566, 8.832], ["Si", 0.371, 2.521, 9.57], ["Si", 4.781, 5.75, 9.608], ["Si", 2.169, 4.149, 10.547], ["Si", 2.925, 0.878, 10.573], ["Ni", 3.881, 2.845, 11.333], ["Ni", 1.244, 6.087, 11.419], ["Ni", 1.319, 2.256, 11.634], ["Ni", 3.807, 5.462, 11.667], ["Si", 4.712, 0.946, 12.445], ["Si", 0.379, 4.17, 12.535], ["Si", 2.913, 2.624, 13.401], ["Si", 2.249, 5.716, 13.435], ["Ni", 3.895, 4.485, 14.216], ["Ni", 3.804, 0.734, 14.601], ["Ni", 1.274, 3.928, 14.708], ["Sn", 1.24, 1.216, 14.972], ["Si", 4.415, 2.847, 15.688], ["Si", 5.056, 5.552, 15.871], ["Si", 2.243, 4.282, 16.76], ["Si", 3.094, 0.949, 16.909], ["Ni", 1.281, 2.307, 17.607], ["Ni", 3.875, 5.516, 17.802], ["Ni", 1.31, 6.166, 17.803], ["Ni", 3.821, 2.905, 17.888], ["Si", 0.436, 4.202, 18.721], ["Si", 4.792, 0.982, 18.776], ["Si", 2.229, 2.604, 19.683], ["Si", 2.883, 5.88, 19.772], ["Ni", 3.892, 3.927, 20.452], ["Ni", 1.237, 0.692, 20.5], ["Ni", 1.326, 4.483, 20.845], ["Ni", 3.802, 1.259, 20.866], ["Si", 4.77, 5.8, 21.63], ["Si", 0.361, 2.566, 21.638], ["Si", 2.196, 0.903, 22.594], ["Si", 2.936, 4.144, 22.564], ["Ni", 1.251, 5.441, 23.376], ["Ni", 3.881, 2.202, 23.375], ["Ni", 1.327, 2.786, 23.72], ["Ni", 3.805, 6.029, 23.711], ["Si", 4.753, 4.085, 24.497], ["Si", 0.373, 0.836, 24.497]], "upper_crystal": {"fills_the_heights_above_A": 24.978, "vectors_A": [[-5.111, 0.0, 0.0], [0.0, -6.4961, 0.0], [0.0, -1.7221, 2.8673]], "atoms_A": [["Ni", 6.36, 5.473, 23.369], ["Ni", 3.883, 2.225, 23.369], ["Ni", 1.327, 2.808, 23.719], ["Ni", 3.804, 6.056, 23.719], ["Si", 5.485, 2.582, 21.633], ["Si", 4.757, 4.108, 24.5], ["Si", 2.202, 5.699, 25.456], ["Si", 2.93, 4.173, 22.588]]}}, "run_times": ["r²SCAN relaxation between two leads, in our DFT code (96 atoms): 15 s on one H200.", "r²SCAN relaxation of a bicrystal and its third vector, in our DFT code, 4 runs (80 to 160 atoms): 22 to 649 s each on 32 vCPUs (AMD EPYC, Intel Xeon).", "r²SCAN relaxation between two leads, in our DFT code, 2 runs (96 to 192 atoms): 91 to 250 s each on 32 vCPUs (AMD EPYC).", "r²SCAN transmission in our DFT code, 2 runs (140 to 280 atoms): 133 to 330 s each on one H100.", "PBEsol transmission in our DFT code, 2 runs (140 to 280 atoms): 157 to 490 s each on one H100.", "LAK transmission in our DFT code, 3 runs (140 to 280 atoms): 76 to 390 s each on one H100.", "r²SCAN transmission in our DFT code (140 atoms): 1,315 s on 32 vCPUs (AMD EPYC).", "PBEsol transmission in our DFT code (140 atoms): 1,301 s on 32 vCPUs (AMD EPYC 9755)."]}